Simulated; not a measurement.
{"formula": "Eu2ZnGe2OS6", "space_group": "P-42_1m", "property": "the f ion's valence, multiplet and levels, and the gap that they leave", "method": {"name": "the Hubbard-I limit, starting from the crystal as relaxed in r²SCAN", "program": "Elk 10.2.4; Quantum ESPRESSO 7.5 for the free ion's tabulated level and orbital", "run_in": "PBEsol", "as_run": ["Hubbard-I limit, from all-electron PBEsol without spin in Elk, with Eu's 4f electrons held in its core. The model omits their mixing with the bands, and their crystal field. The count is changed on every Eu at once, so a dilute one's levels may differ."], "by_quantity": ["band gap: PBEsol with Hubbard-I f levels", "effective moment of the f ion: the free ion's multiplets, at 300 K", "valence of the f ion: Hubbard-I limit"], "in_general": "All-electron PBEsol holds the f electrons in the core. Half an electron more or fewer gives the energy to gain or lose one. The free ion's multiplets are added, scaled to the lanthanides' measured spectra (from memory) and ionisation energies (NIST). Mixing, crystal field and relaxation are left out. The loss energy is within 0.4 eV of EuO's and Ce₂O₃'s measured gaps, the gain energy 1 eV under Eu₂O₃'s (arXiv:1203.6771, cond-mat/0503667). Elk gives the crystal's levels, Quantum ESPRESSO the free ion's level and orbital, and TRIQS its multiplets. Our own scripts integrate the orbital's repulsion, add these up and choose the valence.", "caveats": ["The f level, and any gap that it sets, moves by about 0.3 eV with the size of the sphere in which the f electrons are held."]}, "notes": ["Hubbard-I limit, from all-electron PBEsol without spin in Elk, with Eu's 4f electrons held in its core. The model omits their mixing with the bands, and their crystal field. The count is changed on every Eu at once, so a dilute one's levels may differ.", "The free ion's ground multiplet is ⁸S7/2, with g = 1.99 and a saturated moment of 7.0 μB, and the next lies 3.2 eV higher. Its effective moment at 300 K is 7.9 μB."], "caution": "Some of these results are doubtful; see the notes after them.", "structure": {"cell": {"a": 9.369, "c": 6.147}, "sites": [["Eu", "4e", 0.8429, 0.6571, 0.0008], ["Ge", "4e", 0.8726, 0.3726, 0.5791], ["Zn", "2b", 0.5, 0.5, 0.5], ["S", "8f", 0.6742, 0.4371, 0.7492], ["S", "4e", 0.8657, 0.3657, 0.2279], ["O", "2c", 0, 0.5, 0.7006]], "relaxed_in": "r²SCAN", "starting_structure": "a measured one from the Crystallography Open Database"}, "values": {"f_ion's_valence_in_the_Hubbard-I_limit": 2, "energy_to_lift_an_f_electron_into_the_empty_bands_in_the_Hubbard-I_limit_in_eV": 2.2, "energy_to_bring_an_electron_from_the_filled_bands_into_the_f_shell_in_the_Hubbard-I_limit_in_eV": null, "gap_in_the_Hubbard-I_limit_where_it_is_zero_or_a_4f_level_sets_it_in_eV": 2.2, "PBEsol_gap_of_the_bands_other_than_f_at_the_valence_in_the_Hubbard-I_limit_in_eV": 2.2, "free_f_ion's_effective_moment_at_300_K_in_μB": 7.9}, "notes_on_the_results": {"notes": ["Eu is divalent here, with seven 4f electrons. For each Eu, it would cost 2.2 eV to lift one into the empty bands. The cost of adding one to a divalent ion is too high to be calculated.", "With divalent Eu, the other bands have a gap of 2.2 eV, which PBEsol usually makes 1 to 2 eV too small. The smallest gap is probably that from 4f to the empty bands, here 2.2 eV."], "on_the_method": {"caveats": ["The smallest gap is probably that from 4f to the empty bands, here 2.2 eV."]}}, "run_times": {"this_calculation": ["Elk, PBEsol all-electron ground state with f electrons in the core, 2 runs (24 atoms): 37 to 51 min each on 16 vCPUs."]}}